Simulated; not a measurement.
{"formula": "SrAg2(CO3)2", "space_group": "P-3", "property": "large polarons", "method": {"name": "r²SCAN+rVV10, by Fröhlich's model and Feynman's solution of it, from the band masses, the Born charges and the vibrations at Γ, with the response to a field in r²SCAN", "program": "dft", "known_error": "In our tests on six simple semiconductors and halides, the electrons' coupling lay within 20% of the value that follows from measurements in five (listed by Devreese, arXiv:cond-mat/0004497) and was half of it in CuCl (whose measured phonon we took from memory), and holes, edges of d or f bands and compounds of Pb, Bi or Po weren't tested."}, "notes": ["Masses are in electron masses, at the polar phonons' energy from each band edge, and α is the Fröhlich coupling. The model leaves out short-range forces, which can trap a carrier whatever its α.", "The remaining notes are on the crystal's structure and ground state.", "r²SCAN+rVV10 puts Cu's and Ag's filled d levels too high, so such a compound's gap is typically 0.8 to 1.5 eV too narrow, and can close."], "values": {"electron_frohlich_coupling": 2.94, "electron_polaron_binding_meV": 126, "electron_polaron_mass_m_e": 1.2, "hole_frohlich_coupling": 7.35, "hole_polaron_binding_meV": null, "hole_polaron_mass_m_e": null, "mean_longitudinal_polar_phonon_meV": 42}, "structure": {"cell": {"a": 5.446, "c": 5.938}, "sites": [["Ag", "2d", "1/3", "2/3", 0.2873], ["Sr", "1a", 0, 0, 0], ["C", "2d", "1/3", "2/3", 0.7571], ["O", "6g", 0.118, 0.4136, 0.7572]], "relaxed_in": "r²SCAN+rVV10", "starting_structure": "a calculated one from the Alexandria database"}, "ground_state": {"method": "r²SCAN+rVV10", "program": "dft", "energy_above_hull_meV_per_atom": 102, "magnetic_order": "none"}, "notes_on_the_results": {"notes": ["ε∞ is 3.04 and ε₀ is 6.90, and 1/ε∞ − 1/ε₀, as a mean over directions, is 0.183. The longitudinal polar modes that screen most lie between 12 and 184 meV. One mean stands for them only roughly.", "Electrons, at Γ: the conductivity mass is 0.65, and α uses ⟨√m⟩² = 0.66. Summed over the polar modes, α is 2.94, and with a mean phonon of 41 meV the length √(ħ/2mω) is 11.8 Å. The polaron is bound by 126 meV, and its mass is 1.2.", "Holes, at L: the conductivity mass is 3.0, and α uses ⟨√m⟩² = 4.1. Summed over the polar modes, α is 7.35, and with a mean phonon of 40 meV the length √(ħ/2mω) is 4.8 Å. The polaron is bound by 349 meV, and its mass is 390. With the band's anisotropy, the coupling is taken to add to the polaron's mass as α = 10.31 would in a round band. By direction and band, the masses run from about 1.2 to 16 or more, so one mass stands for them only roughly. The polaron's binding and mass count as no value, since so strongly coupled a carrier may well trap itself and hop, which a large polaron's model doesn't describe."]}, "run_times": {"this_property": ["r²SCAN+rVV10 finite-difference Γ-point phonons with their ground state (11 atoms, 72 k-points): 38 s on 16 vCPUs (Intel Xeon).", "r²SCAN DFPT permittivity and Born charges with their ground state (11 atoms, 72 k-points, further k-points of its own for the field's response): 10 s on 16 vCPUs (AMD EPYC).", "r²SCAN+rVV10 single point with band energies, 2 runs (11 atoms, 72 k-points): 4 s (bands at 77 k-points) and 5 s (bands at 189 k-points) on 16 vCPUs (AMD EPYC).", "Together these used 15 vCPU-minutes."]}}